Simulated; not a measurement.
{"formula": "CeNiSn2", "space_group": "Cmcm", "property": "Mössbauer parameters", "of": {"nucleus": "119Sn"}, "method": {"name": "r²SCAN", "program": "dft", "known_error": "In our tests its isomer shifts missed 27 measured ones by 0.12 mm/s on average, and its splittings were typically a quarter off, and too large for tin(II)."}, "notes": ["The parameters are for atoms at rest. Velocities are for the γ ray of 23.87 keV. The splitting has the sign of eQVzz, for the excited level's tabulated quadrupole moment Q of −132 mb (Stone, IAEA, INDC(NDS)-0833, 2021). A site's number counts its element's sites in the structure's order.", "The hyperfine field rests on the calculated magnetic order, leaves out its orbital and dipolar parts, and isn't given as a value. At Sb in Pd₂MnSb it was 15% too large (Phys. Rev. C 13, OSTI 7362589).", "The isomer shift is against CaSnO₃ or SnO₂, from the density at the nucleus by a straight line that is fitted to the measured shifts of 27 sites. How well it ranks similar crystals hasn't been tested.", "Spin–orbit coupling is left out, which can move the gradients at and beside Ce and Sn. In our tests it moved some heavy elements' by next to nothing, and Bi's in Bi₂Se₃ by over half.", "The gradients are those of the magnetic state, whose order, uneven filling of the orbitals or slight distortion can give a site a gradient or an asymmetry that the structure's symmetry forbids.", "The remaining notes are on the crystal's structure and ground state.", "r²SCAN leaves the 4f electron of trivalent Ce at the Fermi level, which can make an insulator a metal. A partly filled 4f shell has several states in r²SCAN, and a calculation can end in one that is up to 0.1 eV per atom above the lowest.", "r²SCAN can give a metal moments that are too large, or that the real one lacks, and can choose the wrong order."], "caution": "The crystal's structure or ground state is in some doubt; see the notes after the results.", "values": {"sites": {"Sn1": {"isomer_shift_mm_per_s": 1.87, "quadrupole_splitting_mm_per_s": -0.84, "Vzz_1e21_V_per_m2": 9.96, "asymmetry": 0.29, "Vzz_axis": "along c", "contact_hyperfine_field_T": null}, "Sn2": {"isomer_shift_mm_per_s": 1.69, "quadrupole_splitting_mm_per_s": 1.15, "Vzz_1e21_V_per_m2": -13.9, "asymmetry": 0.02, "Vzz_axis": "along b", "contact_hyperfine_field_T": null}}, "mean_isomer_shift_mm_per_s": 1.78}, "structure": {"cell": {"a": 4.49, "b": 18.172, "c": 4.533}, "sites": [["Ce", "4c", 0, 0.1108, 0.25], ["Ni", "4c", 0, 0.3179, 0.25], ["Sn", "4c", 0, 0.4534, 0.25], ["Sn", "4c", 0, 0.7493, 0.25]], "relaxed_in": "r²SCAN", "starting_structure": "a calculated one from the Materials Project"}, "ground_state": {"method": "r²SCAN", "program": "dft", "energy_above_hull_meV_per_atom": 0, "magnetic_order": "antiferromagnetic", "kind_of_order_is_decided_in_this_method": false}, "notes_on_the_results": {"notes": ["At Sn1 the calculation gives a contact hyperfine field of zero.", "At Sn2 the calculation gives a contact hyperfine field of size 0.3 T.", "By Löwdin's projections, Sn1's valence shell holds 1.36 s and 2.92 p electrons, of which the p orbital along the axis of Vzz holds 0.87 electrons, and the two across it 1.03 each on average; Sn2's valence shell holds 1.38 s and 2.92 p electrons, of which the p orbital along the axis of Vzz holds 1.11 electrons, and the two across it 0.90 each on average. These counts move charge from anions to cations, so they compare only between sites with like neighbours, and to about 0.03 electron. In our tests such counts followed large changes of a gradient, but not always those of about 10%. In a few test crystals an s electron was worth about +3.6 mm/s of shift, and a p electron −0.4.", "The remaining notes are on the crystal's structure and ground state.", "The magnetic order is undecided, since the states that were compared may fill their orbitals differently.", "A further run with spin–orbit coupling ended with markedly other moments than the ground state's, which may or may not be the coupling's doing."]}, "run_times": {"this_property": ["r²SCAN single point with electric field gradients, 2 runs (16 atoms, spin-polarised): 6.8 min (240 k-points) and 17 min (540 k-points) on 16 vCPUs (AMD EPYC).", "r²SCAN single point (16 atoms, 240 k-points, spin-polarised): 7.2 min on 16 vCPUs (AMD EPYC).", "Together these used 8.3 vCPU-hours."]}}